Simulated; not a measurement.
{"formula": "Mn3Sb(PO4)4", "space_group": "Cm", "property": "magnetic ground state among collinear orders", "method": {"name": "r²SCAN+U (U = 1.7 eV on Mn)", "program": "dft", "known_error": "On oxides and halides with a U in our tests, it told rightly whether a magnet has a net moment or is an antiferromagnet in 158 of 184, missed measured ordered moments by 0.3 μB on average, and gave an order to 10 of 11 that really have none. Its competing phases and elements may have used any of our builds. Put on one zero, their energies agreed within 0.13 meV per atom in nine of ten, but about one magnetic run in fifty ended in another state."}, "notes": ["The moments are spins alone, and a site's is that within a sphere whose radius is about 0.4 of its atom's shortest bond.", "A label such as Mn1 counts that element's sites, in the structure's order."], "caution": "Some of these results are doubtful; see the notes after them.", "structure": {"cell": {"a": 9.763, "b": 12.177, "c": 10.83, "beta": 114.83}, "sites": [["Mn", "2a", 0, 0, 0], ["Mn", "2a", 0.4829, 0, 0.9947], ["Mn", "4b", 0.1204, 0.2491, 0.4314], ["Mn", "4b", 0.2017, 0.2516, 0.9277], ["Sb", "2a", 0.4245, 0, 0.5014], ["Sb", "2a", 0.9049, 0, 0.5063], ["P", "2a", 0.0492, 0, 0.3148], ["P", "2a", 0.1646, 0, 0.8143], ["P", "2a", 0.5258, 0, 0.2942], ["P", "2a", 0.6646, 0, 0.8145], ["P", "4b", 0.0498, 0.2487, 0.1097], ["P", "4b", 0.4557, 0.2382, 0.6314], ["O", "2a", 0.016, 0, 0.8321], ["O", "2a", 0.1256, 0, 0.6616], ["O", "2a", 0.2206, 0, 0.3504], ["O", "2a", 0.4167, 0, 0.1469], ["O", "2a", 0.5173, 0, 0.8297], ["O", "2a", 0.6245, 0, 0.6559], ["O", "2a", 0.6864, 0, 0.3123], ["O", "2a", 0.965, 0, 0.1619], ["O", "4b", 0.0034, 0.2537, 0.7839], ["O", "4b", 0.0053, 0.0974, 0.3841], ["O", "4b", 0.0894, 0.3489, 0.0432], ["O", "4b", 0.0873, 0.1491, 0.0386], ["O", "4b", 0.0926, 0.2582, 0.6015], ["O", "4b", 0.1463, 0.2457, 0.2617], ["O", "4b", 0.2642, 0.3995, 0.8792], ["O", "4b", 0.2626, 0.101, 0.8833], ["O", "4b", 0.336, 0.3235, 0.5502], ["O", "4b", 0.3615, 0.1272, 0.5739], ["O", "4b", 0.3826, 0.2517, 0.0853], ["O", "4b", 0.4919, 0.0957, 0.3803]], "relaxed_in": "r²SCAN+U (U = 1.7 eV on Mn)", "starting_structure": "a calculated one from the Materials Project"}, "values": {"magnetic_order": "antiferromagnetic", "kind_of_order_is_decided_in_this_method": false, "net_moment_μB_per_formula_unit": 0.0, "site_moments_μB": {"Mn1": [3.4, -3.4], "Mn2": [3.72, -3.72], "Mn3": [3.91, -3.91], "Mn4": [3.37, -3.37]}, "list_of_orders": [{"order": "the ground state's order (spins opposed in all of the Mn1–Mn4 pairs at 3.90 Å, all of the Mn2–Mn4 pairs at 3.94 Å, none at 3.97 Å and none of the Mn3–Mn4 pairs at 5.10 Å)", "energy_meV_per_magnetic_atom": -0.7}, {"order": "parallel spins", "energy_meV_per_magnetic_atom": 0}, {"order": "spins opposed in all of the Mn1–Mn4 pairs at 3.90 Å, all of the Mn2–Mn4 pairs at 3.94 Å, none at 3.97 Å and all of the Mn3–Mn4 pairs at 5.10 Å", "energy_meV_per_magnetic_atom": 0.3}]}, "ground_state": {"method": "r²SCAN+U", "program": "dft", "energy_above_hull_meV_per_atom": 69}, "notes_on_the_results": {"notes": ["By their coarse meshes of k-points, the list's energies can be several meV off.", "The magnetic order is undecided, since the lowest states are too close to rank with confidence. One of them has a net moment of 13.0 μB per formula unit, and the values are for another. Spins are opposed in all of the Mn1–Mn4 pairs at 3.90 Å and in all of the Mn2–Mn4 pairs at 3.94 Å.", "This is the lowest state found from 46 collinear starts. The list's distances and energies, per Mn, are from rougher runs with fewer k-points, on the structure relaxed from parallel spins. With the two compared states relaxed and with the full k-points, this state lies 1.1 meV per Mn below parallel spins. The list leaves out further states, from +1.3 up.", "The electrons with a U may settle in several states, and this is the lowest that a search found in this cell.", "A further run with spin–orbit coupling didn't finish.", "The crystal comes out as a metal with its U, which suits insulators: a U favours moments, and an order of charges or orbitals that would open a gap can be missed.", "The ground state leaves out spin–orbit coupling, which would change its few states at the Fermi level."]}}